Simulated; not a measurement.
{"formula": "CuAl2O4", "space_group": "I4_1/amd", "property": "infrared spectrum", "method": {"name": "r²SCAN, from the harmonic vibrations at Γ and the Born charges, with those charges from Berry phases, and with the electronic permittivity in HSE06", "program": "dft", "known_error": "In our tests of r²SCAN on 200 measured infrared and Raman lines of 41 crystals, half of the frequencies were within 1.6% and nine in ten within 7%, soft ones worst, but no intensity was compared with a measurement; none of those tests was on a magnet."}, "notes": ["In our tests HSE06's electronic permittivity was 5% below the measured one in MnO, and 7 to 25% below PBEsol+U's in four oxides.", "By symmetry, the optical modes are 2A1g + 3B1g + B2g + 4Eg, seen in Raman spectra alone; 4A2u + 6Eu, seen in infrared spectra alone; and 2A1u + A2g + 2B1u + 4B2u, seen in neither.", "Only a few kinds of bond are examined in naming a mode's motion, so it may also stretch others.", "The magnetic order has less symmetry than the atoms, and the modes are averaged over its domains, so any splitting that it causes is left out.", "The lines are at their harmonic, transverse frequencies. Stability away from Γ wasn't calculated. Intensities are areas, averaged over directions and for a mole of the formula as it's written. A relative one has the largest as 100, and is null where symmetry forbids the line. Brackets give the direction of the field that is absorbed. Only the main shares of the kinetic energy are given.", "The remaining notes are on the crystal's structure and ground state.", "r²SCAN can choose the wrong magnetic order, or give one to a crystal that really has none."], "caution": "Some of these results are doubtful; see the notes after them.", "values": {"infrared_active_lines": 10, "strongest_line_cm-1": 472, "its_intensity_km_per_mol": 2335, "total_intensity_km_per_mol": 6526, "highest_polar_longitudinal_frequency_cm-1": 859, "lines": [{"frequency_cm-1": 58, "symmetry": "A2u (∥ c)", "relative_intensity": 12, "raman_active": false, "kinetic_energy": "Cu 60%, O 28%"}, {"frequency_cm-1": 100, "symmetry": "B1g", "relative_intensity": null, "raman_active": true, "kinetic_energy": "Cu 99%"}, {"frequency_cm-1": 201, "symmetry": "Eg", "relative_intensity": null, "raman_active": true, "kinetic_energy": "Cu 95%"}, {"frequency_cm-1": 232, "symmetry": "Eu (⊥ c)", "relative_intensity": 8, "raman_active": false, "kinetic_energy": "Cu 56%, Al 24%, O 20%"}, {"frequency_cm-1": 237, "symmetry": "B1u", "relative_intensity": null, "raman_active": false, "kinetic_energy": "Al 77%, O 23%"}, {"frequency_cm-1": 257, "symmetry": "Eu (⊥ c)", "relative_intensity": 0, "raman_active": false, "kinetic_energy": "Al 80%, O 19%"}, {"frequency_cm-1": 364, "symmetry": "Eg", "relative_intensity": null, "raman_active": true, "kinetic_energy": "O 100%"}, {"frequency_cm-1": 372, "symmetry": "A2g", "relative_intensity": null, "raman_active": false, "kinetic_energy": "O 100%"}, {"frequency_cm-1": 386, "symmetry": "B2u", "relative_intensity": null, "raman_active": false, "kinetic_energy": "Al 98%"}, {"frequency_cm-1": 404, "symmetry": "A1u", "relative_intensity": null, "raman_active": false, "kinetic_energy": "Al 100%"}, {"frequency_cm-1": 406, "symmetry": "B2g", "relative_intensity": null, "raman_active": true, "kinetic_energy": "O 100%"}, {"frequency_cm-1": 438, "symmetry": "B1u", "relative_intensity": null, "raman_active": false, "kinetic_energy": "O 77%, Al 23%", "motion": "stretches Al–O"}, {"frequency_cm-1": 443, "symmetry": "B1g", "relative_intensity": null, "raman_active": true, "kinetic_energy": "O 100%"}, {"frequency_cm-1": 447, "symmetry": "A1g", "relative_intensity": null, "raman_active": true, "kinetic_energy": "O 100%"}, {"frequency_cm-1": 456, "symmetry": "Eg", "relative_intensity": null, "raman_active": true, "kinetic_energy": "O 95%", "motion": "stretches Cu–O"}, {"frequency_cm-1": 456, "symmetry": "A2u (∥ c)", "relative_intensity": 29, "raman_active": false, "kinetic_energy": "Al 72%, O 27%", "motion": "stretches Al–O"}, {"frequency_cm-1": 472, "symmetry": "Eu (⊥ c)", "relative_intensity": 100, "raman_active": false, "kinetic_energy": "O 60%, Al 36%", "motion": "stretches Al–O"}, {"frequency_cm-1": 496, "symmetry": "Eu (⊥ c)", "relative_intensity": 30, "raman_active": false, "kinetic_energy": "O 79%, Al 21%", "motion": "stretches Al–O"}, {"frequency_cm-1": 518, "symmetry": "Eu (⊥ c)", "relative_intensity": 27, "raman_active": false, "kinetic_energy": "O 66%, Al 31%", "motion": "stretches Al–O"}, {"frequency_cm-1": 560, "symmetry": "A2u (∥ c)", "relative_intensity": 38, "raman_active": false, "kinetic_energy": "Al 61%, O 35%", "motion": "stretches Al–O"}, {"frequency_cm-1": 576, "symmetry": "Eu (⊥ c)", "relative_intensity": 30, "raman_active": false, "kinetic_energy": "Al 78%, O 20%", "motion": "stretches Al–O"}, {"frequency_cm-1": 591, "symmetry": "A1u", "relative_intensity": null, "raman_active": false, "kinetic_energy": "O 100%", "motion": "stretches Al–O"}, {"frequency_cm-1": 615, "symmetry": "B2u", "relative_intensity": null, "raman_active": false, "kinetic_energy": "O 97%", "motion": "stretches Al–O"}, {"frequency_cm-1": 623, "symmetry": "Eg", "relative_intensity": null, "raman_active": true, "kinetic_energy": "O 100%"}, {"frequency_cm-1": 636, "symmetry": "A2u (∥ c)", "relative_intensity": 7, "raman_active": false, "kinetic_energy": "O 75%, Al 25%", "motion": "stretches Al–O"}, {"frequency_cm-1": 671, "symmetry": "B2u", "relative_intensity": null, "raman_active": false, "kinetic_energy": "Al 99%", "motion": "stretches Al–O"}, {"frequency_cm-1": 679, "symmetry": "B1g", "relative_intensity": null, "raman_active": true, "kinetic_energy": "O 100%"}, {"frequency_cm-1": 755, "symmetry": "B2u", "relative_intensity": null, "raman_active": false, "kinetic_energy": "O 100%", "motion": "stretches Cu–O and Al–O"}, {"frequency_cm-1": 763, "symmetry": "A1g", "relative_intensity": null, "raman_active": true, "kinetic_energy": "O 100%", "motion": "stretches Cu–O and Al–O"}]}, "structure": {"origin_choice": 2, "cell": {"a": 5.853, "c": 7.624}, "sites": [["Cu", "4a", 0, 0.75, 0.125], ["Al", "8d", 0, 0, 0.5], ["O", "16h", 0, 0.0379, 0.2531]], "relaxed_in": "r²SCAN", "starting_structure": "a calculated one from the Open Quantum Materials Database"}, "ground_state": {"method": "r²SCAN", "program": "dft", "energy_above_hull_meV_per_atom": 65, "magnetic_order": "antiferromagnetic"}, "notes_on_the_results": {"notes": ["Those differ slightly, which adds to the error of any difference between the runs, and can by itself fail a check.", "The Born charges, as means over directions and each element's atoms, are 2.49 for Cu, 3.23 for Al and −2.24 for O. A line's dipole needn't follow from the mean Born charges, since their principal values run from −3.04 to −1.73 for O.", "The remaining notes are on the crystal's structure and ground state.", "Without a U, the gap in r²SCAN of a compound with moments on an open d shell can be several times too narrow."]}, "run_times": {"this_property": ["r²SCAN finite-difference Γ-point phonons with their ground state (28 atoms, 150 k-points, spin-polarised): 7.5 min on 16 vCPUs (AMD EPYC).", "r²SCAN single point with Berry-phase polarisation, 16 runs (28 atoms, 245 k-points, spin-polarised): 13 s to 1.9 min each on 16 vCPUs, summing to 13 min.", "HSE06 single point (28 atoms, 36 k-points, spin-polarised): 19 s on 16 vCPUs (AMD EPYC).", "HSE06 DFPT permittivity and Born charges with their ground state (28 atoms, 36 k-points, further k-points of its own for the field's response, spin-polarised): 2.7 min on 32 vCPUs (AMD EPYC).", "r²SCAN finite-difference Γ-point phonons with their ground state (28 atoms, 588 k-points, spin-polarised): 49 min on 16 vCPUs (AMD EPYC).", "Together these used 20 vCPU-hours."]}}